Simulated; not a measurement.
{"formula": "KNaCuBr4", "space_group": "P-1", "property": "relaxed structure and formation energy", "method": {"name": "r²SCAN+rVV10", "program": "dft"}, "notes": ["A learned potential took the relaxation's first steps, and DFT finished it. No distortion of lower symmetry was looked for, except any that an order of spins or orbitals brings, so the crystal may be unstable against one.", "The hull is built from a list of measured and predicted phases of these elements, in the same method. Most of those were relaxed by a learned potential and then loosely by DFT, which in a few left the potential's cell as it was.", "In our tests the cohesive energies of 22 transition metals missed by 0.4 eV per atom on average, and a compound carries its elements' errors in proportion.", "A label such as Br1 counts that element's sites, in the structure's order.", "The formation energy is relative to bcc K, bcc Na, fcc Cu and solid Br₂.", "Our list of phases has no other structure of this formula, so none was compared.", "Its gap is called direct or indirect in the zone of the magnetic cell, which is twice as large as the crystal's primitive cell and folds its bands.", "Without a U, the gap in r²SCAN+rVV10 of a compound with moments on an open d shell can be several times too narrow.", "r²SCAN+rVV10 can choose the wrong magnetic order, or give one to a crystal that really has none."], "values": {"formation_energy_eV_per_atom": -1.206, "energy_above_hull_meV_per_atom": 57, "cohesive_energy_eV_per_atom": 2.94, "band_gap_eV": 0.39, "gap_is_direct": false, "least_direct_gap_eV": 0.41, "density_g_per_cm3": 3.71, "volume_Å3_per_atom": 28.51, "magnetic_order": "antiferromagnetic", "kind_of_order_is_decided_in_this_method": true, "net_moment_μB_per_formula_unit": 0.0, "dimensions_of_bonding": 3, "is_polar": false, "nearest_neighbours_Å": {"Cu–Br": 2.34, "Na–Br": 2.9, "K–Br": 3.18}, "neighbours": {"K": "8 Br at 3.18 to 3.57 Å", "Na": "7 Br at 2.90 to 3.37 Å [1 more Br at 3.83 Å]", "Cu": "4 Br at 2.34 to 2.43 Å [CuBr₄ tetrahedron, angles 95 to 116°]", "Br1 and Br4": "1 Cu at 2.34 to 2.35 Å, 2 Na at 3.03 to 3.24 Å and 2 K at 3.35 to 3.43 Å", "Br2": "1 Cu at 2.39 Å, 2 Na at 2.90 and 3.37 Å and 1 K at 3.18 Å", "Br3": "1 Cu at 2.43 Å, 1 Na at 2.98 Å and 3 K (1 at 3.25, 1 at 3.54 and 1 at 3.57 Å)"}, "shortest_distances_of_other_pairs_Å": {"Na–Cu": 3.54, "K–Cu": 3.99}, "lowest_mixture_of_other_formulas": [{"formula": "KCuBr3", "space_group": "P2_1/c", "share_of_atoms": 0.714, "formation_energy_eV_per_atom": -1.048, "structure_is_by_analogy": true}, {"formula": "NaBr", "space_group": "Fm-3m", "share_of_atoms": 0.286, "formation_energy_eV_per_atom": -1.8, "structure_is_from": "the Materials Project"}], "energy_above_that_mixture_meV_per_atom": 57}, "structure": {"cell": {"a": 6.766, "b": 7.075, "c": 8.731, "alpha": 107.17, "beta": 90.04, "gamma": 91.7}, "sites": [["K", "2i", 0.2486, 0.2436, 0.4392], ["Na", "2i", 0.2257, 0.2443, 0.9331], ["Cu", "2i", 0.2579, 0.7223, 0.821], ["Br", "2i", 0.0057, 0.5124, 0.2337], ["Br", "2i", 0.2437, 0.9364, 0.0897], ["Br", "2i", 0.2537, 0.9124, 0.6302], ["Br", "2i", 0.4953, 0.5132, 0.2292]], "relaxed_in": "r²SCAN+rVV10", "before_relaxation": {"source": "a calculated one from the Alexandria database", "space_group": "P2_1/m", "cell": {"a": 7.364, "b": 6.786, "c": 9.032, "beta": 106.68}, "sites": [["K", "2e", 0.2299, 0.25, 0.4357], ["Na", "2e", 0.2406, 0.25, 0.9333], ["Cu", "2e", 0.7236, 0.25, 0.8228], ["Br", "2e", 0.9172, 0.25, 0.6417], ["Br", "2e", 0.9311, 0.25, 0.0823], ["Br", "4f", 0.4931, 0.5081, 0.7673]]}}, "notes_on_the_results": {"notes": ["The crystal's relaxation began in space group P2_1/m with 14 atoms in the primitive cell, and didn't keep that symmetry.", "Through its 7 Br, Na shares edges with 3 Na and 3 Cu, and a corner with 1 Cu. Through its 4 Br, Cu shares edges with 3 Na, and a corner with 1 Na. That count leaves out K."], "on_the_method": {"known_error": "On compounds with a large volume per atom in our tests, it missed measured formation enthalpies by 0.06 eV per atom and volumes by 1.7% on average. Its competing phases and elements may have used any of our builds. Put on one zero, their energies agreed within 0.13 meV per atom in nine of ten, but about one magnetic run in fifty ended in another state."}}, "run_times": {"relaxation_and_ground_state": ["The learned potential PET-MAD, first guess at the structure, which DFT may not use (14 atoms): 9 s on 4 vCPUs (Intel Xeon).", "r²SCAN+rVV10 single point, 2 runs (14 atoms): 17 s (54 k-points, light settings) and 34 s (24 k-points, spin-polarised) on 4 vCPUs (Intel Xeon).", "r²SCAN+rVV10 single point, 18 runs (spin-polarised): from 5 s (14 atoms, 54 k-points, light settings) to 80 s (28 atoms, 64 k-points) on 16 vCPUs, summing to 7.0 min.", "r²SCAN+rVV10 relaxation, 3 runs (spin-polarised): from 21 s (28 atoms, 30 k-points, 6 steps) to 37 s (14 atoms, 96 k-points, 5 steps) on 16 vCPUs, summing to 85 s.", "r²SCAN+rVV10 single point with band energies, 3 runs (28 atoms, 64 k-points, spin-polarised): from 79 s (bands at 15 k-points) to 2.5 min (bands at 131 k-points) on 16 vCPUs (Intel Xeon), summing to 6.3 min.", "Together these used 4.0 vCPU-hours."]}}